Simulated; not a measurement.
{"formula": "C14H11F6N2OP", "space_group": "P-1", "property": "Bader charges", "method": {"name": "r²SCAN+rVV10, with Bader's analysis of the density", "program": "our DFT code", "known_error": "In our tests on over 100 crystals, our DFT code's and VASP's mean charges of an element differed by 0.01 e in the median, and by about 0.3 e at most, in perchlorates, where our DFT code's match a calculation with all the electrons."}, "notes": ["Sites are numbered by element in the order of the structure's list, and are given only where an element's atoms differ by 0.05 e or more.", "A Bader charge is not an oxidation state: in a salt it's usually smaller, and in an alloy it also counts how the atoms share the space.", "Our own script averages the atoms' charges, and gives any maximum of the density on a bond between two like atoms of a non-metal or metalloid to those atoms.", "The remaining notes are on the crystal's structure and ground state.", "In a crystal of molecules, the gap in r²SCAN+rVV10 was typically 35 to 45% narrower than by G₀W₀ in our tests."], "values": {"mean_charges_e": {"C": 0.23, "H": 0.15, "P": 4.0, "O": -1.23, "N": -1.36, "F": -0.83}, "charges_of_unlike_sites_e": {"C1": 0.43, "C2": 0.5, "C3": 1.54, "C4": 0.42, "C5": 0.42, "C6": -0.05, "C7": 0.0, "C8": -0.02, "C9": -0.02, "C10": -0.03, "C11": -0.03, "C12": 0.01, "C13": 0.04, "C14": 0.04, "H1": 0.16, "H2": 0.54, "H3": 0.04, "H4": 0.18, "H5": 0.09, "H6": 0.15, "H7": 0.08, "H8": 0.08, "H9": 0.09, "H10": 0.13, "H11": 0.14}, "mean_basin_volumes_Å3": {"C": 10.1, "H": 5.5, "P": 2.1, "O": 18.0, "N": 12.4, "F": 14.6}}, "structure": {"cell": {"a": 8.091, "b": 8.436, "c": 11.567, "alpha": 93.36, "beta": 110.82, "gamma": 106.87}, "sites": [["C", "2i", 0.0158, 0.2777, 0.2071], ["C", "2i", 0.1268, 0.2392, 0.3128], ["C", "2i", 0.146, 0.9287, 0.6554], ["C", "2i", 0.2627, 0.8764, 0.7647], ["C", "2i", 0.2794, 0.7176, 0.9283], ["C", "2i", 0.2803, 0.5764, 0.5737], ["C", "2i", 0.3316, 0.301, 0.3543], ["C", "2i", 0.361, 0.7118, 0.5259], ["C", "2i", 0.392, 0.4997, 0.6555], ["C", "2i", 0.4156, 0.4406, 0.3097], ["C", "2i", 0.4457, 0.2259, 0.4376], ["C", "2i", 0.4399, 0.138, 0.1008], ["C", "2i", 0.4557, 0.9238, 0.8013], ["C", "2i", 0.4688, 0.7578, 0.963], ["H", "2i", 0.0684, 0.3495, 0.1463], ["H", "2i", 0.1213, 0.1068, 0.4611], ["H", "2i", 0.1299, 0.5288, 0.5471], ["H", "2i", 0.201, 0.6393, 0.9743], ["H", "2i", 0.2739, 0.7696, 0.4604], ["H", "2i", 0.2902, 0.1054, 0.0736], ["H", "2i", 0.3285, 0.3918, 0.6904], ["H", "2i", 0.3313, 0.5061, 0.2505], ["H", "2i", 0.3853, 0.1184, 0.4739], ["H", "2i", 0.4541, 0.2921, 0.9596], ["H", "2i", 0.4808, 0.9941, 0.2508], ["P", "2i", 0.0011, 0.2464, 0.85], ["O", "2i", 0.217, 0.0266, 0.5978], ["N", "2i", 0.0434, 0.1414, 0.3808], ["N", "2i", 0.1763, 0.7736, 0.8286], ["F", "2i", 0.0731, 0.3663, 0.7618], ["F", "2i", 0.0707, 0.8712, 0.0607], ["F", "2i", 0.1247, 0.6396, 0.1375], ["F", "2i", 0.1287, 0.1345, 0.8389], ["F", "2i", 0.1757, 0.3664, 0.9742], ["F", "2i", 0.1726, 0.8749, 0.2722]], "relaxed_in": "r²SCAN+rVV10", "starting_structure": "a measured one from the Crystallography Open Database"}, "ground_state": {"method": "r²SCAN+rVV10", "program": "our DFT code", "energy_above_hull_meV_per_atom": 190, "magnetic_order": "none"}, "notes_on_the_results": {"notes": ["The basins leave out 4% of the cell, where the density is under 0.001 electrons per bohr³.", "The remaining notes are on the crystal's structure and ground state.", "Its volume ends 7% smaller than in the measured structure from which it began. The calculation leaves out thermal and zero-point expansion."]}, "run_times": {"this_property": ["Our DFT code, r²SCAN+rVV10 single point with Bader charges (70 atoms, 60 k-points): 88 s on 16 vCPUs (Intel Xeon)."]}}